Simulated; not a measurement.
{"formula": "InAl3Te4", "space_group": "P6_3mc", "property": "relaxed structure and formation energy", "method": {"name": "r²SCAN+rVV10", "program": "dft", "known_error": "On layered crystals in our tests, it missed measured formation enthalpies by 0.08 eV per atom and volumes by 1.9% on average. Its competing phases and elements may have used any of our builds. Put on one zero, their energies agreed within 0.13 meV per atom in nine of ten, but about one magnetic run in fifty ended in another state."}, "notes": ["The values with spin–orbit coupling rest on a further run, with no atom moved. All the others leave it out.", "The hull is built from a list of measured and predicted phases of these elements, in the same method. Most of those were relaxed by a learned potential and then loosely by DFT, which in a few left the potential's cell as it was.", "A label such as Al1 counts that element's sites, in the structure's order.", "The formation energy is relative to fcc In, fcc Al and trigonal Te.", "Our list of phases has no other structure of this formula, so none was compared.", "Without spin–orbit coupling, a narrow gap in r²SCAN+rVV10 of a compound of Sb, Te, Hg or Tl can be too wide as well as too narrow."], "values": {"formation_energy_eV_per_atom": -0.431, "energy_above_hull_meV_per_atom": 15, "cohesive_energy_eV_per_atom": 3.42, "band_gap_eV": 1.06, "gap_is_direct": false, "least_direct_gap_eV": 1.74, "density_g_per_cm3": 4.54, "volume_Å3_per_atom": 32.31, "magnetic_order": "none", "formation_energy_with_spin_orbit_eV_per_atom": -0.424, "band_gap_with_spin_orbit_eV": 0.96, "least_direct_gap_with_spin_orbit_eV": 1.66, "dimensions_of_bonding": 2, "is_polar": true, "nearest_neighbours_Å": {"Al–Al": 2.56, "In–Al": 2.65, "Al–Te": 2.69, "In–Te": 2.81}, "neighbours": {"In": "1 Al at 2.65 Å and 3 Te at 2.81 Å [InTe₃, with angles of 95°]", "Al1": "1 In at 2.65 Å and 3 Te at 2.69 Å [AlTe₃, with angles of 100°]", "Al2 and Al3": "1 Al at 2.56 Å and 3 Te at 2.69 Å [AlTe₃, with angles of 100°]", "Te1, Te2 and Te3": "3 Al at 2.69 Å", "Te4": "3 In at 2.81 Å"}, "lowest_mixture_of_other_formulas": [{"formula": "InAlTe2", "space_group": "I4/mcm", "share_of_atoms": 0.5, "formation_energy_eV_per_atom": -0.451, "structure_is_from": "Alexandria"}, {"formula": "Al7Te10", "space_group": "R32", "share_of_atoms": 0.425, "formation_energy_eV_per_atom": -0.52, "structure_is_from": "the Materials Project"}, {"formula": "Al", "share_of_atoms": 0.075}], "energy_above_that_mixture_meV_per_atom": 15}, "structure": {"cell": {"a": 4.131, "c": 34.981}, "sites": [["In", "2a", 0, 0, 0], ["Al", "2a", 0, 0, 0.0758], ["Al", "2b", "1/3", "2/3", 0.2494], ["Al", "2b", "1/3", "2/3", 0.3227], ["Te", "2a", 0, 0, 0.2138], ["Te", "2a", 0, 0, 0.3581], ["Te", "2b", "1/3", "2/3", 0.1113], ["Te", "2b", "1/3", "2/3", 0.9576]], "relaxed_in": "r²SCAN+rVV10", "before_relaxation": {"source": "a calculated one, made by putting other elements into a structure from the Materials Project or the Crystallography Open Database and relaxing it with the learned potential PET-OMat", "space_group": "P6_3mc", "cell": {"a": 4.191, "c": 38.255}, "sites": [["In", "2a", 0, 0, 0], ["Al", "2a", 0, 0, 0.0701], ["Al", "2b", "1/3", "2/3", 0.2529], ["Al", "2b", "1/3", "2/3", 0.3203], ["Te", "2a", 0, 0, 0.2204], ["Te", "2a", 0, 0, 0.3527], ["Te", "2b", "1/3", "2/3", 0.1025], ["Te", "2b", "1/3", "2/3", 0.9613]]}}, "notes_on_the_results": {"notes": ["DFT reaches this structure both by itself and after a learned potential has taken the relaxation's first steps. No distortion of lower symmetry was looked for, except any that an order of spins or orbitals brings, so the crystal may be unstable against one.", "Through its 3 Te, In shares corners with 6 In (In–Te–In 95°). Through its 3 Te, each Al shares corners with 6 Al (Al–Te–Al 100°).", "The strongest bonds, judged by their lengths, form layers, and the shortest contact between those is Te–Te at 4.22 Å.", "No moments survive from a start with parallel spins.", "The band gap is indirect, from Γ to M. The least direct gap lies at Γ."]}, "run_times": {"relaxation_and_ground_state": ["The learned potential PET-MAD, first guess at the structure, which DFT may not use (16 atoms): 19 s on 4 vCPUs (Intel Xeon).", "r²SCAN+rVV10 single point (16 atoms, 36 k-points, spin-polarised): 11 s on 16 vCPUs (AMD EPYC).", "r²SCAN+rVV10 single point (16 atoms, 36 k-points, spin-polarised): 4 s on one H100 GPU.", "r²SCAN+rVV10 single point (16 atoms, 25 k-points): 13 s on 4 vCPUs (Intel Xeon 6975P-C).", "r²SCAN+rVV10 relaxation, 3 runs (16 atoms): from 12 s (36 k-points, 8 steps) to 74 s (162 k-points, 5 steps) on 16 vCPUs, summing to 98 s.", "r²SCAN+rVV10 relaxation (16 atoms, 25 k-points, 4 steps): 16 s on 4 vCPUs (Intel Xeon 6975P-C).", "r²SCAN+rVV10 single point with band energies, 2 runs (16 atoms, 36 k-points): 16 s (bands at 12 k-points) and 48 s (bands at 33 k-points) on 4 vCPUs (Intel Xeon 6975P-C).", "r²SCAN+rVV10+SOC single point with band energies (16 atoms, 25 k-points, bands at 8 k-points): 49 s on 4 vCPUs (Intel Xeon 6975P-C).", "Together these used 40 vCPU-minutes and 4 s of an H100."]}}